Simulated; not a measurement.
{"formula": "LiNpF4", "space_group": "C2/c", "property": "magnetic ground state among collinear orders", "method": {"name": "r²SCAN", "program": "dft", "known_error": "On compounds of Ce, Yb and the actinides in our tests, it told rightly whether a magnet has a net moment or is an antiferromagnet in 29 of 41, and gave moments to 30 of 43 that have no magnetic order."}, "notes": ["The moments are spins alone, and a site's is that within a sphere whose radius is about 0.4 of its atom's shortest bond.", "The values with spin–orbit coupling rest on a further run, with no atom moved and the spins started along c. All the others leave it out. A small change in an actinide's spin doesn't show that the coupling matters little.", "A partly filled 5f shell has several states in r²SCAN, and a calculation can end in one that is up to 0.1 eV per atom above the lowest, with another gap and another ranking of the magnetic orders.", "The moments on neptunium are the spins alone, without the orbital moment, which opposes the spin and is usually as large or larger. The real moments on neptunium, and their order, may be quite different, or they may vanish.", "r²SCAN puts the filled 5f levels of neptunium too high and the empty ones too low, so the real gap may be much wider than r²SCAN's, as it was by 1.5 to 2 eV in our tests of three dioxides.", "With spin–orbit coupling a gap in r²SCAN is usually too narrow, so it needn't be nearer the real one than the gap without."], "caution": "Some of these results are doubtful; see the notes after them.", "values": {"magnetic_order": "antiferromagnetic", "kind_of_order_is_decided_in_this_method": true, "net_moment_μB_per_formula_unit": 0.0, "site_moments_μB": {"Np": [3.49, -3.49]}, "with_spin_orbit": {"sizes_of_spin_moments_μB": {"Np": 3.37}}, "without_it_on_the_same_k_points": {"sizes_of_spin_moments_μB": {"Np": 3.49}}}, "structure": {"cell": {"a": 7.424, "b": 11.518, "c": 5.23, "beta": 133.94}, "sites": [["Li", "4e", 0, 0.1211, 0.25], ["Np", "4e", 0, 0.6258, 0.25], ["F", "8f", 0.1533, 0.2064, 0.1341], ["F", "8f", 0.2274, 0.4556, 0.3216]], "relaxed_in": "r²SCAN", "starting_structure": "a calculated one from the Alexandria database"}, "ground_state": {"method": "r²SCAN", "program": "dft", "energy_above_hull_meV_per_atom": 55}, "notes_on_the_results": {"notes": ["By their coarse meshes of k-points, the list's energies can be several meV off.", "Spins are opposed in 3/4 of the Np–Np pairs at 3.91 Å and in none at 5.23 Å. The spins form (110) layers 1.2 to 3.6 Å apart, two up and two down.", "This is the lowest state found from ten collinear starts. The list's distances and energies, per Np, are from rougher runs with fewer k-points, on the structure relaxed from parallel spins. With the two compared states relaxed and with the full k-points, this state lies 3.8 meV per Np below parallel spins. The order that is lowest in the list ends 0.1 meV per Np above this one. The list leaves out further states, from −1.5 up.", "This order ends lower than in the list, after a relaxation that strains the crystal by up to 2.5% and shifts atoms by up to 0.09 Å."]}}